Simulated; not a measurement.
{"formula": "CaRu2P2", "space_group": "I4/mmm", "property": "barrier to an atom's migration", "of": {"atom": "Ca", "mechanism": "vacancy", "path": "the easiest"}, "method": {"name": "r²SCAN in a supercell, on paths from nudged elastic bands in the learned potential PET-MAD", "program": "The DFT code, with UPET 0.3.1 and ASE 3.30 for the paths", "known_error": ""}, "notes": ["The barrier is the least energy, above the lowest form of one isolated vacancy, at which the hops that were found join into an endless path. The energy to make the vacancy, its binding to other defects, and zero-point motion are left out.", "The supercell has 45 atoms and repeats every 9.9 Å, with the crystal's lattice held. The vacancy is neutral, since the crystal is a metal.", "The potential's own figures and the size corrections come from structures that the learned potential PET-MAD relaxed and DFT didn't. The potential was trained on r²SCAN.", "Only hops between Ca's own sites were tried, though in an alloy a path through another element's may be lower.", "Each energy has its own size correction, for the strain between the defect and its periodic copies, which the potential finds in a cell of 270 atoms.", "Fixed settings of the search for hops, unless a run says otherwise: BFGS relaxes the defect's forms to 0.015 eV/Å or for 150 steps, whichever comes first. Each hop is first relaxed halfway along, in up to 5 of the roomiest ways past the atoms in between. Only hops that may bear on a barrier, and a few more, get a band, by one of those ways. Another way gets one only if its middle lies below that band's top, so a lower way can be missed. A band starts with 5 to 9 images between its ends, and has springs of 1 eV/Å² and the improved tangent. FIRE moves it to 0.3 eV/Å or for 25 steps, and then, with its top image climbing and looser limits for the others, to 0.04 eV/Å or for 80 steps. A band that passes a resting place is split there. A top image that hasn't settled is then moved on its own, by BFGS. A hop is given up if its ends relax to other places, if over 0.12 eV/Å is left on its top image, or if an atom jumps over 2.2 Å between images. In a larger cell BFGS relaxes each form and saddle to 0.01 eV/Å or for 110 steps, with a saddle kept from moving along its unstable mode, or along its band if none is found. It counts as lost there if its fastest atom's distance to one of its 4 nearest neighbours changes by over 0.3 Å. Any band still running 120 minutes into the search is stopped, and so is any relaxation at 180 minutes.", "Fixed settings of the denser bands in PET-MAD: up to 12 hops that still have no saddle, and may decide the easiest path or the barrier that was asked for, get such bands from two starts, and keep the lower. Those have 7 to 35 images between their ends, whatever number the run has set, and springs of 5 eV/Å². FIRE moves them whole for up to 250 steps, and only then do their top images climb, by BFGS. They are given up 220 minutes into the search, and in this potential the search's other two limits on time are 180 minutes longer than usual.", "Fixed settings of DFT's correction of a hop: it takes up to 10 quasi-Newton steps, which start from the potential's force constants and move no atom over 0.2 Å. They end once the next is predicted to change the energy by under 0.02 eV, or 0.06 after the last that is allowed, and that change is added. A saddle whose first forces reach 0.15 eV/Å (rms) is also tested by a step off it, if any step is left."], "caution": "Some of these results are doubtful; see the notes after them.", "structure": {"cell": {"a": 4.046, "c": 9.884}, "sites": [["Ca", "2a", 0, 0, 0], ["Ru", "4d", 0, 0.5, 0.25], ["P", "4e", 0, 0, 0.365]], "relaxed_in": "r²SCAN", "starting_structure": "a calculated one from the Materials Project"}, "values": {"barrier_eV": 2.09, "path_crosses_the_crystal": "in the ab plane", "hops_calculated_in_DFT": [{"between": "two Ca sites", "length_Å": 4.05, "direction": "along a", "saddle_above_the_lowest_form_eV": 2.09}], "neighbours_of_the_moving_atom": {"at_the_limiting_saddle": "4 P at 2.66 Å and 2 Ru at 2.79 Å", "nearest_other_atom_there": "Ru at 3.89 Å", "nearest_P_there_had_they_not_moved": "2.42 Å", "nearest_P_when_it_is_on_its_lattice_site": "10 at 3.16 to 3.61 Å"}, "size_correction_in_the_barrier_eV": -0.05, "by_the_learned_potential_alone": {"barrier_eV": 2.21, "energies_along_the_limiting_hop_without_size_correction_eV": [0.0, 0.16, 0.76, 1.78, 2.26, 1.79, 0.81, 0.17, 0.0], "limiting_hop_bows_by_Å": 0.0}}, "ground_state": {"method": "r²SCAN", "program": "dft", "energy_above_hull_meV_per_atom": 0, "magnetic_order": "none"}, "notes_on_the_results": {"notes": ["On the potential's vacancy and saddle, r²SCAN found forces of 0.18 eV/Å (rms). Relaxing them in r²SCAN moved atoms by up to 0.04 Å. That took 1 step for the vacancy and 1 step for the saddle.", "No barrier is given for all three directions, since the search in the learned potential found no path in all three directions among the hops of up to 6.3 Å that it screened. It dropped 2 of those, for lying over about 5 eV halfway or for sliding to another resting place. Longer hops weren't tried.", "In the supercell the potential has 2.26 eV for the saddle that limits its own easiest path, and on the same structures, with no atom moved, a second potential, PET-OMat, has 2.23 eV.", "The search follows a limited number of forms and hops, and can miss a lower path. Of 3 candidate hops, 1 was followed to a saddle."]}, "run_times": {"this_property": ["The learned potential PET-MAD, relaxations and nudged elastic bands for a vacancy's hops, then single points of the smaller cell in PET-OMat (44 atoms, at least 1 path, minima and saddles relaxed again with 269 atoms): 72 s on 16 vCPUs (Intel Xeon).", "The learned potential PET-MAD, finite-difference Hessian to precondition DFT's steps, 2 runs (44 atoms): 33 to 38 s each on 4 vCPUs (AMD EPYC).", "r²SCAN single point, 5 runs (44 atoms, 96 k-points): 25 to 88 s each on 16 vCPUs (AMD EPYC), summing to 3.4 min.", "Together these used 78 vCPU-minutes."]}}